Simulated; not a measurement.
{"formula": "C28H20N6", "space_group": "P-1", "property": "effective masses", "method": {"name": "r²SCAN+rVV10 without spin–orbit coupling or phonons, as the bare bands' conductivity masses, averaged over each edge's carriers at 300 K", "program": "The DFT code and BoltzTraP2 26.3.1"}, "notes": ["A carrier's mass is the harmonic mean over directions.", "The distance to the next band is the least at one k-point, among the states within 0.1 eV of the edge.", "Values are capped at 50 mₑ. A heavier mass is only rough, and the interpolation's noise can make it far too light.", "Coordinates of k are in the reciprocal axes of the conventional cell."], "caution": "The crystal's structure or ground state is in some doubt; see the notes after the results.", "structure": {"cell": {"a": 6.949, "b": 8.143, "c": 10.347, "alpha": 79.99, "beta": 77.73, "gamma": 71.41}, "sites": [["C", "2i", 0.0751, 0.2462, 0.1172], ["C", "2i", 0.0736, 0.4083, 0.1474], ["C", "2i", 0.0888, 0.136, 0.4766], ["C", "2i", 0.0968, 0.4918, 0.7736], ["C", "2i", 0.0965, 0.8129, 0.8299], ["C", "2i", 0.1141, 0.8356, 0.4586], ["C", "2i", 0.1806, 0.274, 0.4535], ["C", "2i", 0.2027, 0.9715, 0.4344], ["C", "2i", 0.2579, 0.1394, 0.0318], ["C", "2i", 0.2616, 0.626, 0.1368], ["C", "2i", 0.2634, 0.4672, 0.0913], ["C", "2i", 0.2676, 0.5516, 0.723], ["C", "2i", 0.2664, 0.7131, 0.7507], ["C", "2i", 0.4093, 0.9446, 0.3676], ["H", "2i", 0.0968, 0.3667, 0.7506], ["H", "2i", 0.0951, 0.9398, 0.8497], ["H", "2i", 0.201, 0.7092, 0.4268], ["H", "2i", 0.2283, 0.0246, 0.0103], ["H", "2i", 0.2848, 0.4864, -0.0179], ["H", "2i", 0.3019, 0.2139, 0.9378], ["H", "2i", 0.3923, 0.0932, 0.082], ["H", "2i", 0.3995, 0.4734, 0.6613], ["H", "2i", 0.3964, 0.7627, 0.709], ["H", "2i", 0.4016, 0.3654, 0.117], ["N", "2i", 0.2562, 0.3852, 0.4359], ["N", "2i", 0.2632, 0.7514, 0.1737], ["N", "2i", 0.4222, 0.0744, 0.6855]], "relaxed_in": "r²SCAN+rVV10", "starting_structure": "a measured one from the Crystallography Open Database"}, "values": {"electron_mass_mₑ": 5.5, "electron_masses_by_direction_mₑ": {"along a": 1.9, "at 8° from the normal to the ac plane": "over 50", "at 2° from the normal to the ab plane": "over 50"}, "electron_density_of_states_mass_mₑ": 7.9, "effective_density_of_conduction_states_at_300_K_per_cm3": 5.5e+20, "conduction_bottom_at": "zone-boundary point k = (0.5, 0.5, 0)", "distance_to_the_next_conduction_band_eV": 1.0, "hole_mass_mₑ": 4.1, "hole_masses_by_direction_mₑ": {"at 8° from [01−1]": 2.4, "at 9° from a": 3.5, "at 20° from [1−1−1]": 47}, "hole_density_of_states_mass_mₑ": 4.5, "effective_density_of_valence_states_at_300_K_per_cm3": 2.4e+20, "valence_top_at": "zone-boundary point k = (0, 0, 0.5)", "distance_to_the_next_valence_band_eV": 0.28}, "ground_state": {"method": "r²SCAN+rVV10", "program": "dft", "energy_above_hull_meV_per_atom": 272, "magnetic_order": "none"}, "notes_on_the_results": {"notes": ["Electrons, whose edge lies at the zone-boundary point k = (0.5, 0.5, 0): 1.87 mₑ along a, 72 at 8° from the normal to the ac plane and 1700 at 2° from the normal to the ab plane, with a harmonic mean of 5.47. Their density-of-states mass, with all bands and valleys, is 7.86 mₑ. At the edge's own wavevector, the next band lies 1.20 eV higher. Among the states within 0.1 eV of the edge, that vertical distance falls to about 1.00 eV.", "The remaining notes are on the crystal's structure and ground state.", "Its volume ends 9% smaller than in the measured structure from which it began. The calculation leaves out thermal and zero-point expansion.", "In our tests on crystals of molecules, so narrow a gap in r²SCAN+rVV10 was typically 25 to 40% narrower than HSE06's, which may itself be too narrow."], "on_the_method": {"known_error": "We have no test on crystals of molecules or on bands as narrow as its electrons' and holes', whose masses depend strongly on the functional, and whose real carriers often hop as small polarons."}}, "run_times": {"this_property": ["r²SCAN+rVV10 single point with band energies, 5 runs (54 atoms, 18 k-points): from 11 s (bands at 34 k-points) to 47 s (bands at 320 k-points) on 16 vCPUs, summing to 2.6 min.", "BoltzTraP2, band interpolation and Boltzmann transport (54 atoms, 4 bands, 346 irreducible k-points): 6 s on 4 vCPUs (Intel Xeon).", "Together these used 41 vCPU-minutes."]}}